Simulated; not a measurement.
{"formula": "Rb2Cu2AuBr6", "space_group": "C2/m", "property": "relaxed structure and formation energy", "method": {"name": "r²SCAN+rVV10", "program": "dft"}, "notes": ["The values with spin–orbit coupling rest on a further run, with no atom moved. All the others leave it out.", "The hull is built from a list of measured and predicted phases of these elements, in the same method. Most of those were relaxed by a learned potential and then loosely by DFT, which in a few left the potential's cell as it was.", "In our tests the cohesive energies of 22 transition metals missed by 0.4 eV per atom on average, and a compound carries its elements' errors in proportion.", "The states at the Fermi level are averaged over about 0.1 eV.", "A label such as Br1 counts that element's sites, in the structure's order.", "The formation energy is relative to bcc Rb, fcc Cu, fcc Au and solid Br₂.", "Our list of phases has no other structure of this formula, so none was compared.", "r²SCAN binds monovalent Cu in halides too weakly against divalent Cu and the metal, by 0.3 to 0.5 eV for each Cu atom in our tests against measurement. So it makes the real CuCl, CuBr and CuI unstable, and halides with less Cu too stable."], "structure": {"cell": {"a": 13.986, "b": 7.246, "c": 7.053, "beta": 112.58}, "sites": [["Rb", "4i", 0.2232, 0, 0.7006], ["Cu", "4i", 0.4428, 0, 0.3048], ["Au", "2a", 0, 0, 0], ["Br", "4i", 0.2649, 0, 0.2103], ["Br", "8j", 0.0473, 0.2499, 0.2853]], "relaxed_in": "r²SCAN+rVV10", "before_relaxation": {"source": "a calculated one from the Alexandria database", "space_group": "C2/m", "cell": {"a": 14.585, "b": 7.365, "c": 7.187, "beta": 110.47}, "sites": [["Rb", "4i", 0.2218, 0, 0.7008], ["Cu", "4i", 0.4504, 0, 0.3007], ["Au", "2a", 0, 0, 0], ["Br", "4i", 0.2803, 0, 0.2182], ["Br", "8j", 0.0511, 0.2482, 0.2816]]}}, "values": {"formation_energy_eV_per_atom": -0.888, "energy_above_hull_meV_per_atom": 86, "cohesive_energy_eV_per_atom": 2.94, "band_gap_eV": 0.0, "states_at_fermi_level_per_eV_per_atom": 0.22, "unenhanced_sommerfeld_coefficient_mJ_per_K2_per_mol_of_atoms": 0.51, "density_g_per_cm3": 4.9, "volume_Å3_per_atom": 30.0, "magnetic_order": "none", "formation_energy_with_spin_orbit_eV_per_atom": -0.881, "band_gap_with_spin_orbit_eV": 0.0, "states_at_fermi_level_with_spin_orbit_per_eV_per_atom": 0.22, "dimensions_of_bonding": 3, "is_polar": false, "nearest_neighbours_Å": {"Cu–Br": 2.32, "Au–Br": 2.6, "Rb–Br": 3.41}, "neighbours": {"Rb": "10 Br (8 at 3.41 to 3.72 and 2 at 4.23 Å) and 3 Cu (1 at 4.19 and 2 at 4.30 Å)", "Cu": "3 Br (1 at 2.32 and 2 at 2.37 Å) and 1 Cu at 2.60 Å [CuBr₃, with angles of 100 and 127°]", "Au": "6 Br (4 at 2.60 and 2 at 3.42 Å) [AuBr₄ square]", "Br1": "1 Cu at 2.32 Å, 4 Rb (1 at 3.41, 2 at 3.67 and 1 at 3.72 Å) and 1 Au at 3.42 Å", "Br2": "1 Cu at 2.37 Å, 1 Au at 2.60 Å (Cu–Br–Au 127°) and 3 Rb (1 at 3.52, 1 at 3.65 and 1 at 4.23 Å)"}, "lowest_mixture_of_other_formulas": [{"formula": "RbCuBr3", "space_group": "I4/mcm", "share_of_atoms": 0.909, "formation_energy_eV_per_atom": -1.071, "structure_is_from": "OQMD"}, {"formula": "Au", "share_of_atoms": 0.091}], "energy_above_that_mixture_meV_per_atom": 86}, "notes_on_the_results": {"notes": ["DFT reaches this structure both by itself and after a learned potential has taken the relaxation's first steps. No distortion of lower symmetry was looked for, except any that an order of spins or orbitals brings, so the crystal may be unstable against one.", "Through its 3 Br, Cu shares corners with 3 Au. Through its 6 Br, Au shares corners with 6 Cu. That count leaves out Rb.", "No lower state came from starting with parallel or opposed spins.", "Its Fermi level lies about 0.5 eV below a gap of about 0.5 eV, with 1 hole between them for every 11 atoms."], "on_the_method": {"known_error": "On compounds with a large volume per atom in our tests, it missed measured formation enthalpies by 0.06 eV per atom and volumes by 1.7% on average. Its competing phases and elements may have used any of our builds. Put on one zero, their energies agreed within 0.13 meV per atom in nine of ten, but about one magnetic run in fifty ended in another state."}}, "run_times": {"relaxation_and_ground_state": ["The learned potential PET-MAD, first guess at the structure, which DFT may not use (11 atoms): 16 s on 4 vCPUs (AMD EPYC).", "r²SCAN+rVV10 single point, 5 runs (11 atoms): from 15 s (60 k-points, light settings) to 38 s (30 k-points, spin-polarised) on 4 vCPUs (Intel Xeon), summing to 1.9 min.", "r²SCAN+rVV10 single point, 13 runs: from 5 s (11 atoms, 60 k-points, spin-polarised, light settings) to 59 s (22 atoms, 32 k-points, spin-polarised, light settings) on 16 vCPUs, summing to 4.8 min.", "r²SCAN+rVV10 relaxation, 5 runs (11 atoms): from 13 s (135 k-points, 2 steps) to 79 s (120 k-points, spin-polarised, 13 steps) on 16 vCPUs (Intel Xeon), summing to 3.0 min.", "r²SCAN+rVV10 single point with band energies (11 atoms, 135 k-points, bands at 196 k-points): 24 s on 16 vCPUs (Intel Xeon).", "r²SCAN+rVV10 single point with density of states (11 atoms, 60 k-points, 480-point k-mesh for the density of states): 15 s on 16 vCPUs (Intel Xeon).", "r²SCAN+rVV10+SOC single point with density of states (11 atoms, 60 k-points, 480-point k-mesh for the density of states): 63 s on 16 vCPUs (Intel Xeon).", "Together these used 2.7 vCPU-hours."]}}